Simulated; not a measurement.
{"material": "amorphous Ta₀.₆Ba₀.₄O₁.₉ on GaN", "family": "amorphous insulators on GaN and silicon carbide", "design": {"channel": "GaN", "host": "Ta", "guest": "Ba", "share": 0.4, "nitrogen": 0}, "what": "one cell of amorphous Ta₀.₆Ba₀.₄O₁.₉", "formula": "Ba13Ta20O63", "method": "Quenched from the melt with the learned potential PET-MAD, which also gave the vibrations, and relaxed with its cell in r²SCAN (our DFT code). The gap with vibrations is from one snapshot, so its difference from the gap at rest is noisy. A gap is at Γ. It passes over one filled level for every 20 anions, and up to as many empty ones that are spread over fewer than ten atoms. The optical permittivity is from r²SCAN in VASP.", "check_against_measurements": {"summary": "Barriers for holes were compared with 18 photoemission values from three groups, mostly of simple oxides on GaN. A change of insulator within one group's values was 0.63 eV off, against 1.03 eV for predicting no change, but among the metal oxides alone it was hardly better than predicting no change. Barriers for electrons failed the same check (1.6 eV off, no better than no change), and oxynitrides, the interface's own dipole and the other properties are unchecked.", "properties": {"barrier for holes": {"bar": "missed, with an error in a change of 0.63 eV, where 0.5 was allowed and predicting no change gives 1.03", "least_change_taken_as_resolved": "0.65 eV"}}, "failed": {"barrier for electrons": "an error in a change of 1.63 eV, against a bar of 0.50 and 1.60 for predicting no change"}}, "known_limit": "Against 12 measured cases on GaN and SiC, ten of this method's conduction edges were within about 0.8 eV, as often high as low. MgO's was about 3 eV too low, and that of an oxide of Al and Ti 1.5 eV too high. So a change in the barrier for electrons between insulators was no better than predicting none.", "caveats": ["By our own rule, a cell is partly crystallised if its cations' strongest Bragg peak is over half a perfect crystal's. Glassy ones have 0.15 to 0.4 of it, and some lie between.", "The hybrid's gaps of these glasses can miss those of real films by about 2 eV either way. Silica's is 9.9 eV against a measured 8.9 (Afanas'ev and Stesmans, 2000), and MgO's barriers on GaN are 2.3 eV for holes and 0.1 for electrons, against a measured 1.2 and 2.8 (Supardan and colleagues, 2019)."], "quench_ps": 13.8, "partly_crystallised": false, "density_g_cm3": 6.238, "optical_permittivity_zz": 3.342, "gap_ev": {"r2scan": 4.541, "hse06": 5.625, "dielectric_dependent_pbe0": 6.857, "dielectric_dependent_pbe0_with_vibrations": 6.356}, "cations": {"Ba": {"anions_around": 6.846, "median_bond_angstrom": 2.767}, "Ta": {"anions_around": 5.3, "median_bond_angstrom": 1.961}}, "largest_force_left_ev_angstrom": 0.058, "structure_from_learned_potential": {"lattice_angstrom": [[11.985, 0.0, 0.0], [0.0, 11.985, 0.0], [0.0, 0.0, 11.985]], "sites_fractional": [["O", 0.8221, 0.8855, 0.1566], ["Ta", 0.3364, 0.2231, 0.1776], ["O", 0.6653, 0.1998, 0.7773], ["O", 0.4878, 0.6975, 0.656], ["Ta", 0.3006, 0.2736, 0.6226], ["Ta", 0.521, 0.6862, 0.4961], ["O", 0.2237, 0.3567, 0.5251], ["O", 0.5617, 0.6274, 0.0515], ["O", 0.8802, 0.6087, 0.2742], ["O", 0.2375, 0.5288, 0.0814], ["Ba", 0.0246, 0.1578, 0.0313], ["O", 0.3291, 0.1275, 0.3488], ["Ta", 0.2345, 0.5055, 0.2295], ["O", 0.0228, 0.7878, 0.2169], ["Ta", 0.9656, 0.9359, 0.2594], ["Ba", 0.297, 0.0288, 0.9214], ["Ba", 0.0996, 0.2323, 0.3911], ["O", 0.755, 0.7294, 0.9648], ["Ta", 0.7018, 0.5662, 0.9815], ["O", 0.902, 0.8249, 0.7186], ["O", 0.2153, 0.232, 0.7595], ["Ba", 0.3266, 0.9614, 0.5196], ["O", 0.6114, 0.2647, 0.4499], ["O", 0.3614, 0.7353, 0.4648], ["O", 0.6458, 0.9517, 0.6883], ["O", 0.6495, 0.5254, 0.8466], ["O", 0.4171, 0.1893, 0.5477], ["O", 0.0353, 0.9955, 0.6531], ["O", 0.8555, 0.0667, 0.7657], ["O", 0.0842, 0.0715, 0.8458], ["Ba", 0.2727, 0.4261, 0.8887], ["O", 0.5603, 0.5395, 0.4879], ["O", 0.8712, 0.9075, 0.3732], ["O", 0.8427, 0.1466, 0.4257], ["O", 0.7751, 0.3023, 0.6122], ["O", 0.0528, 0.3744, 0.9477], ["O", 0.4772, 0.2593, 0.2563], ["O", 0.1813, 0.1617, 0.1929], ["Ta", 0.7685, 0.8768, 0.014], ["Ta", 0.3561, 0.726, 0.301], ["Ba", 0.6612, 0.8761, 0.3061], ["Ba", 0.1085, 0.6893, 0.6724], ["O", 0.1902, 0.1349, 0.5747], ["O", 0.5424, 0.0388, 0.396], ["O", 0.0216, 0.4838, 0.701], ["Ta", 0.0197, 0.6553, 0.3123], ["O", 0.3174, 0.8861, 0.3039], ["Ta", 0.7773, 0.2799, 0.4419], ["Ta", 0.8262, 0.2213, 0.7848], ["O", 0.472, 0.0541, 0.8171], ["O", 0.3882, 0.7507, 0.142], ["O", 0.6037, 0.8625, 0.0849], ["O", 0.6959, 0.4575, 0.0882], ["O", 0.9048, 0.9226, 0.9467], ["O", 0.8015, 0.5415, 0.6125], ["Ta", 0.482, 0.1756, 0.3989], ["Ba", 0.7089, 0.7228, 0.7191], ["O", 0.0291, 0.6821, 0.4598], ["O", 0.3739, 0.5566, 0.2878], ["O", 0.3641, 0.0662, 0.1388], ["Ba", 0.8231, 0.9753, 0.5626], ["O", 0.3618, 0.8174, 0.9383], ["O", 0.3377, 0.2734, 0.0354], ["O", 0.8497, 0.2266, 0.9316], ["O", 0.3027, 0.6348, 0.7984], ["O", 0.7636, 0.3503, 0.3062], ["Ba", 0.894, 0.4252, 0.1652], ["Ta", 0.3955, 0.7533, 0.7808], ["O", 0.9393, 0.0723, 0.1961], ["O", 0.9193, 0.3709, 0.4731], ["O", 0.6864, 0.9897, 0.9341], ["O", 0.1074, 0.9883, 0.3287], ["O", 0.9748, 0.2397, 0.6841], ["Ta", 0.8937, 0.4248, 0.6225], ["O", 0.3156, 0.8612, 0.7077], ["Ta", 0.9819, 0.9277, 0.8017], ["O", 0.8648, 0.5352, 0.9659], ["Ta", 0.6208, 0.0471, 0.8028], ["O", 0.1703, 0.9472, 0.102], ["O", 0.073, 0.5994, 0.8784], ["O", 0.3847, 0.373, 0.7044], ["O", 0.103, 0.8438, 0.837], ["Ta", 0.0911, 0.1386, 0.7006], ["Ba", 0.5785, 0.4679, 0.2709], ["Ta", 0.2359, 0.0043, 0.2265], ["Ba", 0.5894, 0.4104, 0.6656], ["O", 0.5187, 0.7142, 0.3273], ["Ba", 0.1629, 0.738, 0.0234], ["O", 0.2619, 0.3521, 0.2537], ["O", 0.2022, 0.6719, 0.2741], ["O", 0.5417, 0.7593, 0.8665], ["O", 0.8535, 0.3905, 0.7845], ["Ta", 0.4969, 0.7674, 0.0245], ["O", 0.6456, 0.7755, 0.5059], ["Ta", 0.9782, 0.4799, 0.868], ["O", 0.0788, 0.5012, 0.2744]]}, "structure_after_r2scan": {"lattice_angstrom": [[11.69, 0.379, -0.396], [0.379, 12.082, -0.134], [-0.396, -0.134, 12.111]], "sites_fractional": [["O", 0.8189, 0.918, 0.1331], ["Ta", 0.3404, 0.2228, 0.1897], ["O", 0.6549, 0.209, 0.7548], ["O", 0.4945, 0.6799, 0.6501], ["Ta", 0.3341, 0.2204, 0.6516], ["Ta", 0.5267, 0.6807, 0.4912], ["O", 0.2622, 0.3172, 0.5557], ["O", 0.5456, 0.6336, 0.0376], ["O", 0.8774, 0.6535, 0.2819], ["O", 0.2297, 0.5303, 0.0741], ["Ba", 0.0266, 0.1648, 0.0297], ["O", 0.3413, 0.1199, 0.3514], ["Ta", 0.2335, 0.5145, 0.2204], ["O", 0.0197, 0.8148, 0.2109], ["Ta", 0.957, 0.9678, 0.2485], ["Ba", 0.3088, 0.0418, 0.9295], ["Ba", 0.1174, 0.2344, 0.4114], ["O", 0.7445, 0.7332, 0.9801], ["Ta", 0.6988, 0.5742, 0.9869], ["O", 0.8931, 0.8353, 0.6818], ["O", 0.2252, 0.2032, 0.779], ["Ba", 0.205, 0.9014, 0.5048], ["O", 0.637, 0.2348, 0.4526], ["O", 0.3642, 0.7305, 0.4503], ["O", 0.6349, 0.9569, 0.6874], ["O", 0.6511, 0.5292, 0.8496], ["O", 0.4546, 0.1585, 0.5581], ["O", 0.0379, 0.9899, 0.6482], ["O", 0.8491, 0.0738, 0.7468], ["O", 0.0794, 0.0587, 0.8464], ["Ba", 0.2743, 0.4105, 0.8881], ["O", 0.5689, 0.5325, 0.4802], ["O", 0.8695, 0.9351, 0.3592], ["O", 0.883, 0.159, 0.4468], ["O", 0.7759, 0.3308, 0.6163], ["O", 0.0604, 0.3748, 0.9812], ["O", 0.4872, 0.2396, 0.2704], ["O", 0.1809, 0.1747, 0.2037], ["Ta", 0.7428, 0.8905, 0.0004], ["Ta", 0.3624, 0.732, 0.2873], ["Ba", 0.6978, 0.8175, 0.2904], ["Ba", 0.0831, 0.671, 0.6828], ["O", 0.203, 0.1109, 0.5912], ["O", 0.5803, 0.0142, 0.3915], ["O", 0.0554, 0.4464, 0.7367], ["Ta", 0.0279, 0.6887, 0.3075], ["O", 0.3086, 0.8877, 0.3044], ["Ta", 0.793, 0.2844, 0.4562], ["Ta", 0.8198, 0.2273, 0.7745], ["O", 0.4395, 0.0824, 0.7747], ["O", 0.3809, 0.7682, 0.1324], ["O", 0.5886, 0.8727, 0.0737], ["O", 0.6944, 0.4763, 0.1017], ["O", 0.8626, 0.9101, 0.9059], ["O", 0.8675, 0.5688, 0.6402], ["Ta", 0.5008, 0.1445, 0.4084], ["Ba", 0.7148, 0.732, 0.7239], ["O", 0.0597, 0.7298, 0.4508], ["O", 0.3789, 0.5636, 0.2712], ["O", 0.362, 0.0623, 0.1434], ["Ba", 0.7834, 0.9907, 0.5396], ["O", 0.3404, 0.8089, 0.9177], ["O", 0.3439, 0.2642, 0.0471], ["O", 0.8416, 0.2252, 0.921], ["O", 0.3248, 0.6009, 0.7931], ["O", 0.7745, 0.3612, 0.3256], ["Ba", 0.8956, 0.4394, 0.1881], ["Ta", 0.3888, 0.7298, 0.7679], ["O", 0.9262, 0.1048, 0.1897], ["O", 0.9408, 0.375, 0.4965], ["O", 0.6472, 0.0099, 0.9233], ["O", 0.1041, 0.0084, 0.325], ["O", 0.9756, 0.2375, 0.6938], ["Ta", 0.9187, 0.4242, 0.6446], ["O", 0.2797, 0.8094, 0.6849], ["Ta", 0.9649, 0.9284, 0.7827], ["O", 0.8652, 0.5335, 0.9854], ["Ta", 0.5965, 0.0663, 0.7832], ["O", 0.1564, 0.9667, 0.1], ["O", 0.0596, 0.5999, 0.8897], ["O", 0.4098, 0.322, 0.7415], ["O", 0.0804, 0.8309, 0.8323], ["Ta", 0.0957, 0.127, 0.7075], ["Ba", 0.5708, 0.4424, 0.2703], ["Ta", 0.2365, 0.0136, 0.2258], ["Ba", 0.5671, 0.4262, 0.6711], ["O", 0.5259, 0.707, 0.3227], ["Ba", 0.1523, 0.7499, 0.0222], ["O", 0.2709, 0.3632, 0.2552], ["O", 0.2021, 0.6848, 0.2555], ["O", 0.5335, 0.7721, 0.8577], ["O", 0.8591, 0.3965, 0.7954], ["Ta", 0.4827, 0.7749, 0.0116], ["O", 0.6533, 0.7636, 0.5094], ["Ta", 0.9802, 0.4741, 0.8912], ["O", 0.0794, 0.5286, 0.2762]]}, "run_times": ["r²SCAN and HSE06 on the channel's crystal in our DFT code (4 atoms): 11 s on 16 vCPUs (Intel Xeon).", "melt, quench and vibrations of the glass with PET-MAD, 6 runs (96 atoms): 1,093 to 2,024 s each on 4 vCPUs (AMD EPYC, Intel Xeon).", "r²SCAN relaxation of the glass in our DFT code, 6 runs (96 atoms): 195 to 939 s each on 16 vCPUs (AMD EPYC, Intel Xeon).", "levels of the glass in our DFT code, once with HSE06 and twice with dielectric-dependent PBE0, 6 runs (96 atoms): 274 to 909 s each on 16 vCPUs (AMD EPYC, Intel Xeon).", "melt and quench of the insulator on the channel with PET-MAD, 10 runs (273 atoms): 999 to 2,348 s each on 16 vCPUs (AMD EPYC, Intel Xeon).", "r²SCAN relaxation of the stack in our DFT code, 10 runs (363 atoms): 420 to 956 s each on 16 vCPUs (AMD EPYC, Intel Xeon)."]}